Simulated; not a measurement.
{"material": "Ag₃Sn on Si(111)", "family": "metallic compounds on silicon and germanium", "design": {"semiconductor": "Si", "face": "(111)", "contact": "Ag3Sn"}, "name": "Ag₃Sn on Si(111)", "semiconductor": "Si", "semiconductor_face": "(111)", "contact": "Ag3Sn", "contact_structure": "relaxed from COD 9011118", "contact_space_group": "Pmmn", "spin": "none, so any magnetic order is left out", "terminating_element": null, "segregated_element": null, "method": "Periodic cells of alternating semiconductor and contact, each with two interfaces and its own orientation of the contact, which takes the strain. The learned potential PET-MAD chose each cell's endings and arrangement. Our DFT code then relaxed all but the semiconductor's middle in r²SCAN (PAW, 480 eV). A barrier joins r²SCAN's Fermi level to the bulk's HSE06 band edges through the electrostatic potential in that middle, with spin–orbit coupling in the valence edge. It and the interface energy are means of the cell's two interfaces. The interface energy is against the bulk semiconductor and the strained contact, whose strain energy is the learned potential's, at the chemical potentials given, which are in the middle of any range that is left free, and against the pure element for any added atoms. That with no reservoir has each cell at the potentials that favour it least, of those that the two crystals allow. A relaxation has settled once its forces are under 0.12 eV/Å and the next step promises under 0.03 eV, or once they are under 0.35 eV/Å and two steps have gained under 0.03 eV.", "check_against_measurements": {"summary": "This method failed its comparison with measurements on such contacts. Against published barriers of 12 compound contacts on Si and Ge, half of them sputtered nitrides and most with one reading, it was 0.30 eV off (root mean square). The difference between two contacts was 0.36 eV off, which is worse than the 0.26 eV of predicting none, and had the right sign in only 7 of 18 pairs that differ by 0.2 eV or more. Three of the nitrides, including the worst miss, had an amorphous layer at the interface, which the calculation lacks, but it fails without them too. SiGe and interface energies are unchecked. So these values are this method's, and aren't known to be a real contact's.", "properties": {}}, "notes": ["every interface is clean and at 0 K; the search lets the outer 3 to 4 Å of each crystal mix, which for a reactive metal can take up most or all of the contact, as that may be only 11 Å thick", "the search is short and can miss the lowest arrangement, and the barriers have no image lowering or band bending", "the k-mesh is shifted to leave out the zone's centre, so states at a band's very edge aren't sampled; a negative barrier means that the Fermi level lies in the band, and its size is rough", "VASP supplied the band edges' small steps from the k-mesh to the true extrema, and the spin–orbit shift"], "electron_barrier_eV": 0.69, "hole_barrier_eV": 0.42, "hse06_band_gap_eV": 1.12, "interface_energy_J_per_m2": 0.64, "interface_energy_with_no_reservoir_J_per_m2": 0.65, "values_are": "means over the cells", "cells_without_a_result": 0, "barrier_standard_error_eV": 0.07, "barrier_standard_error_is": "from the 0.14 eV by which such a contact's cells usually scatter", "chemical_potentials_against_the_elements_eV": {"Si": 0.0, "Ag": -0.01, "Sn": -0.03}, "cells": [{"contact_face": "(101)", "contact_strains_percent": [-4.2, -5.9], "area_angstrom2": 76.9, "formula": "Ag40Si96Sn16", "electron_barrier_eV": 0.74, "hole_barrier_eV": 0.38, "interface_energy_J_per_m2": 0.53, "k_mesh": [4, 2, 1], "largest_force_eV_per_angstrom": 0.074, "relaxation_settled": true, "thickest_mixed_layer_angstrom": 0.0, "contact_atoms": 56, "contact_atoms_over_3.6_angstrom_from_the_semiconductors": 40, "structure_from_the_learned_potential": {"lattice_angstrom": [[0.0, 6.662, 0.0], [-11.539, 0.0, 0.0], [-0.987, -1.102, 39.629]], "species": ["Ag", "Ag", "Ag", "Ag", "Ag", "Ag", "Ag", "Ag", "Sn", "Sn", "Sn", "Sn", "Ag", "Ag", "Ag", "Ag", "Si", "Si", "Si", "Si", "Si", "Si", "Si", "Si", "Si", "Si", "Si", "Si", "Si", "Si", "Si", "Si", "Si", "Si", "Si", "Si", "Si", "Si", "Si", "Si", "Si", "Si", "Si", "Si", "Si", "Si", "Si", "Si", "Si", "Si", "Si", "Si", "Si", "Si", "Si", "Si", "Si", "Si", "Si", "Si", "Si", "Si", "Si", "Si", "Si", "Si", "Si", "Si", "Si", "Si", "Si", "Si", "Si", "Si", "Si", "Si", "Si", "Si", "Si", "Si", "Si", "Si", "Si", "Si", "Si", "Si", "Si", "Si", "Si", "Si", "Si", "Si", "Si", "Si", "Si", "Si", "Si", "Si", "Si", "Si", "Si", "Si", "Si", "Si", "Si", "Si", "Si", "Si", "Si", "Si", "Si", "Si", "Ag", "Ag", "Ag", "Sn", "Sn", "Sn", "Sn", "Ag", "Ag", "Ag", "Ag", "Ag", "Ag", "Ag", "Ag", "Ag", "Sn", "Sn", "Ag", "Ag", "Ag", "Ag", "Sn", "Sn", "Ag", "Ag", "Ag", "Ag", "Ag", "Ag", "Ag", "Ag", "Sn", "Sn", "Ag", "Ag", "Ag", "Ag", "Sn", "Sn"], "cartesian_positions_angstrom": [[-7.165, 0.675, -15.862], [-4.344, 0.672, -15.857], [-1.446, 0.656, -15.881], [-10.063, 0.652, -15.886], [-10.041, 3.734, -15.86], [-1.465, 3.731, -15.86], [-7.157, 3.739, -15.75], [-4.35, 3.744, -15.753], [-2.736, 5.536, -14.012], [-8.768, 5.541, -14.007], [-5.752, 5.603, -13.935], [-11.522, 2.212, -13.92], [-2.92, 2.129, -13.854], [-8.591, 2.122, -13.857], [-11.523, 5.494, -14.099], [-5.755, 2.144, -13.641], [-7.663, 2.198, -11.514], [-3.856, 2.196, -11.513], [-9.556, 5.542, -11.427], [-1.964, 5.54, -11.427], [-5.76, 5.557, -11.308], [-11.529, 2.246, -11.327], [-5.759, 3.301, -10.632], [-11.531, 6.642, -10.685], [-1.964, 3.322, -10.621], [-9.556, 3.324, -10.622], [-7.68, 0.033, -10.578], [-3.84, 0.032, -10.577], [-5.764, 3.33, -8.259], [-11.532, 6.652, -8.289], [-1.925, 3.335, -8.251], [-9.601, 3.339, -8.252], [-7.689, 6.67, -8.228], [-3.84, 6.667, -8.226], [-11.534, 4.442, -7.47], [-1.908, 1.11, -7.468], [-9.62, 1.115, -7.468], [-5.764, 1.118, -7.453], [-3.845, 4.441, -7.46], [-7.682, 4.444, -7.46], [-5.77, 1.11, -5.104], [-7.693, 4.442, -5.104], [-1.923, 1.11, -5.104], [-3.846, 4.442, -5.104], [-9.616, 1.11, -5.104], [0.0, 4.442, -5.104], [-3.846, 2.221, -4.318], [-5.77, 5.552, -4.318], [0.0, 2.221, -4.318], [-1.923, 5.552, -4.318], [-7.693, 2.221, -4.318], [-9.616, 5.552, -4.318], [-3.846, 2.221, -1.963], [-5.77, 5.552, -1.963], [0.0, 2.221, -1.963], [-1.923, 5.552, -1.963], [-7.693, 2.221, -1.963], [-9.616, 5.552, -1.963], [-1.923, 3.331, -1.178], [-3.846, 6.662, -1.178], [-9.616, 3.331, -1.178], [0.0, 6.662, -1.178], [-5.77, 3.331, -1.178], [-7.693, 6.662, -1.178], [-1.923, 3.331, 1.178], [-3.846, 6.662, 1.178], [-9.616, 3.331, 1.178], [0.0, 6.662, 1.178], [-5.77, 3.331, 1.178], [-7.693, 6.662, 1.178], [0.0, 4.442, 1.963], [-1.923, 1.11, 1.963], [-7.693, 4.442, 1.963], [-9.616, 1.11, 1.963], [-3.846, 4.442, 1.963], [-5.77, 1.11, 1.963], [0.0, 4.442, 4.318], [-1.923, 1.11, 4.318], [-7.693, 4.442, 4.318], [-9.616, 1.11, 4.318], [-3.846, 4.442, 4.318], [-5.77, 1.11, 4.318], [-9.616, 5.552, 5.104], [0.0, 2.221, 5.104], [-5.77, 5.552, 5.104], [-7.693, 2.221, 5.104], [-1.923, 5.552, 5.104], [-3.846, 2.221, 5.104], [-3.852, 2.212, 7.454], [-1.934, 5.544, 7.459], [-5.772, 5.548, 7.459], [-11.536, 2.218, 7.468], [-7.707, 2.222, 7.467], [-9.622, 5.556, 7.47], [-5.776, 3.323, 8.231], [-1.928, 3.32, 8.233], [-7.689, 6.659, 8.25], [-0.019, 6.654, 8.252], [-3.852, 6.661, 8.256], [-9.623, 3.344, 8.285], [-5.778, 3.294, 10.58], [-1.934, 3.294, 10.582], [-7.657, 6.667, 10.616], [-0.063, 6.668, 10.619], [-3.859, 0.026, 10.629], [-9.628, 3.345, 10.679], [-9.63, 1.081, 11.32], [-3.857, 4.433, 11.306], [-0.056, 4.451, 11.426], [-7.659, 4.449, 11.422], [-5.764, 1.126, 11.51], [-1.958, 1.127, 11.512], [-3.853, 1.165, 13.635], [-1.018, 1.191, 13.85], [-6.694, 1.203, 13.847], [-9.627, 1.109, 13.912], [-3.851, 4.392, 13.932], [-6.863, 4.461, 13.999], [-0.847, 4.465, 14.007], [-9.626, 4.493, 14.018], [-2.449, 6.256, 15.762], [-5.258, 6.258, 15.746], [-11.1, 6.245, 15.853], [-8.152, 6.242, 15.841], [-2.441, 2.65, 15.847], [-5.262, 2.65, 15.843], [-11.08, 2.694, 15.853], [-8.17, 2.698, 15.851], [-3.854, 4.487, 17.749], [-9.622, 4.47, 17.746], [-0.992, 4.478, 17.731], [-6.714, 4.49, 17.724], [-3.85, 1.08, 17.9], [-9.624, 1.117, 17.913], [-0.982, 1.111, 17.919], [-6.722, 1.103, 17.892], [-5.297, 2.869, 19.769], [-11.069, 2.896, 19.787], [-2.419, 2.885, 19.786], [-8.174, 2.885, 19.771], [-2.417, 6.009, 19.84], [-8.179, 6.02, 19.828], [-5.302, 6.028, 19.839], [-11.062, 6.005, 19.83], [-3.876, 1.136, 21.715], [-9.602, 1.135, 21.703], [-0.968, 1.127, 21.686], [-6.741, 1.159, 21.726], [-3.878, 4.408, 21.887], [-9.599, 4.406, 21.887], [-0.97, 4.425, 21.88], [-6.738, 4.409, 21.87]]}, "structure_relaxed_in_r2scan": {"lattice_angstrom": [[0.0, 6.662, 0.0], [-11.539, 0.0, 0.0], [-0.964, -1.072, 39.494]], "species": ["Ag", "Ag", "Ag", "Ag", "Ag", "Ag", "Ag", "Ag", "Sn", "Sn", "Sn", "Sn", "Ag", "Ag", "Ag", "Ag", "Si", "Si", "Si", "Si", "Si", "Si", "Si", "Si", "Si", "Si", "Si", "Si", "Si", "Si", "Si", "Si", "Si", "Si", "Si", "Si", "Si", "Si", "Si", "Si", "Si", "Si", "Si", "Si", "Si", "Si", "Si", "Si", "Si", "Si", "Si", "Si", "Si", "Si", "Si", "Si", "Si", "Si", "Si", "Si", "Si", "Si", "Si", "Si", "Si", "Si", "Si", "Si", "Si", "Si", "Si", "Si", "Si", "Si", "Si", "Si", "Si", "Si", "Si", "Si", "Si", "Si", "Si", "Si", "Si", "Si", "Si", "Si", "Si", "Si", "Si", "Si", "Si", "Si", "Si", "Si", "Si", "Si", "Si", "Si", "Si", "Si", "Si", "Si", "Si", "Si", "Si", "Si", "Si", "Si", "Si", "Si", "Ag", "Ag", "Ag", "Sn", "Sn", "Sn", "Sn", "Ag", "Ag", "Ag", "Ag", "Ag", "Ag", "Ag", "Ag", "Ag", "Sn", "Sn", "Ag", "Ag", "Ag", "Ag", "Sn", "Sn", "Ag", "Ag", "Ag", "Ag", "Ag", "Ag", "Ag", "Ag", "Sn", "Sn", "Ag", "Ag", "Ag", "Ag", "Sn", "Sn"], "cartesian_positions_angstrom": [[-7.164, 0.675, -15.821], [-4.369, 0.672, -15.823], [-1.466, 0.643, -15.837], [-10.053, 0.659, -15.845], [-10.03, 3.705, -15.819], [-1.488, 3.723, -15.815], [-7.159, 3.718, -15.723], [-4.368, 3.723, -15.728], [-2.752, 5.53, -13.994], [-8.752, 5.535, -14.023], [-5.753, 5.583, -13.906], [-11.539, 2.204, -13.932], [-2.936, 2.117, -13.82], [-8.586, 2.111, -13.811], [-11.522, 5.485, -14.134], [-5.759, 2.144, -13.613], [-7.657, 2.203, -11.484], [-3.858, 2.203, -11.486], [-9.542, 5.552, -11.433], [-1.984, 5.55, -11.415], [-5.759, 5.56, -11.285], [-11.529, 2.262, -11.336], [-5.758, 3.305, -10.622], [-11.531, 6.648, -10.709], [-1.967, 3.328, -10.622], [-9.553, 3.33, -10.629], [-7.68, 0.037, -10.567], [-3.844, 0.04, -10.559], [-5.764, 3.336, -8.252], [-11.533, 6.654, -8.302], [-1.924, 3.341, -8.255], [-9.603, 3.342, -8.259], [-7.69, 6.674, -8.22], [-3.841, 6.676, -8.215], [-11.534, 4.444, -7.474], [-1.905, 1.114, -7.47], [-9.624, 1.115, -7.472], [-5.766, 1.122, -7.45], [-3.844, 4.444, -7.459], [-7.685, 4.444, -7.46], [-5.77, 1.11, -5.104], [-7.693, 4.442, -5.104], [-1.923, 1.11, -5.104], [-3.846, 4.442, -5.104], [-9.616, 1.11, -5.104], [0.0, 4.442, -5.104], [-3.846, 2.221, -4.318], [-5.77, 5.552, -4.318], [0.0, 2.221, -4.318], [-1.923, 5.552, -4.318], [-7.693, 2.221, -4.318], [-9.616, 5.552, -4.318], [-3.846, 2.221, -1.963], [-5.77, 5.552, -1.963], [0.0, 2.221, -1.963], [-1.923, 5.552, -1.963], [-7.693, 2.221, -1.963], [-9.616, 5.552, -1.963], [-1.923, 3.331, -1.178], [-3.846, 6.662, -1.178], [-9.616, 3.331, -1.178], [0.0, 6.662, -1.178], [-5.77, 3.331, -1.178], [-7.693, 6.662, -1.178], [-1.923, 3.331, 1.178], [-3.846, 6.662, 1.178], [-9.616, 3.331, 1.178], [0.0, 6.662, 1.178], [-5.77, 3.331, 1.178], [-7.693, 6.662, 1.178], [0.0, 4.442, 1.963], [-1.923, 1.11, 1.963], [-7.693, 4.442, 1.963], [-9.616, 1.11, 1.963], [-3.846, 4.442, 1.963], [-5.77, 1.11, 1.963], [0.0, 4.442, 4.318], [-1.923, 1.11, 4.318], [-7.693, 4.442, 4.318], [-9.616, 1.11, 4.318], [-3.846, 4.442, 4.318], [-5.77, 1.11, 4.318], [-9.616, 5.552, 5.104], [0.0, 2.221, 5.104], [-5.77, 5.552, 5.104], [-7.693, 2.221, 5.104], [-1.923, 5.552, 5.104], [-3.846, 2.221, 5.104], [-3.85, 2.209, 7.452], [-1.932, 5.548, 7.462], [-5.772, 5.548, 7.461], [-11.532, 2.215, 7.474], [-7.711, 2.216, 7.472], [-9.622, 5.549, 7.476], [-5.775, 3.316, 8.22], [-1.926, 3.318, 8.226], [-7.691, 6.652, 8.258], [-0.014, 6.65, 8.263], [-3.852, 6.657, 8.256], [-9.622, 3.339, 8.306], [-5.771, 3.288, 10.567], [-1.938, 3.291, 10.576], [-7.65, 6.663, 10.628], [-0.064, 6.661, 10.635], [-3.858, 0.023, 10.628], [-9.624, 3.343, 10.714], [-9.627, 1.066, 11.346], [-3.857, 4.43, 11.297], [-0.075, 4.439, 11.442], [-7.632, 4.441, 11.424], [-5.758, 1.124, 11.496], [-1.958, 1.124, 11.496], [-3.854, 1.174, 13.63], [-1.029, 1.202, 13.828], [-6.678, 1.211, 13.836], [-9.614, 1.118, 13.948], [-3.86, 4.408, 13.923], [-6.861, 4.458, 14.008], [-0.865, 4.457, 14.038], [-9.633, 4.505, 14.128], [-2.454, 6.271, 15.758], [-5.248, 6.266, 15.752], [-11.122, 6.276, 15.847], [-8.13, 6.256, 15.836], [-2.449, 2.646, 15.841], [-5.245, 2.65, 15.846], [-11.101, 2.669, 15.86], [-8.151, 2.688, 15.855], [-3.866, 4.497, 17.787], [-9.617, 4.474, 17.723], [-0.99, 4.483, 17.695], [-6.715, 4.486, 17.71], [-3.837, 1.078, 17.884], [-9.617, 1.113, 17.899], [-0.977, 1.113, 17.923], [-6.72, 1.099, 17.873], [-5.287, 2.843, 19.731], [-11.064, 2.923, 19.752], [-2.412, 2.897, 19.756], [-8.172, 2.893, 19.726], [-2.412, 6.016, 19.811], [-8.174, 6.013, 19.785], [-5.3, 6.066, 19.804], [-11.058, 5.987, 19.788], [-3.866, 1.148, 21.653], [-9.602, 1.139, 21.611], [-0.966, 1.138, 21.629], [-6.746, 1.173, 21.65], [-3.869, 4.425, 21.824], [-9.592, 4.422, 21.842], [-0.966, 4.436, 21.811], [-6.717, 4.411, 21.746]]}}, {"contact_face": "(001)", "contact_strains_percent": [4.2, -4.2], "area_angstrom2": 115.3, "formula": "Ag60Si144Sn20", "electron_barrier_eV": 0.67, "hole_barrier_eV": 0.45, "interface_energy_J_per_m2": 0.77, "k_mesh": [4, 4, 1], "largest_force_eV_per_angstrom": 0.041, "relaxation_settled": true, "thickest_mixed_layer_angstrom": 0.0, "contact_atoms": 80, "contact_atoms_over_3.6_angstrom_from_the_semiconductors": 52, "structure_from_the_learned_potential": {"lattice_angstrom": [[11.539, 0.0, 0.0], [-5.77, 9.993, 0.0], [6.029, -5.27, 38.45]], "species": ["Ag", "Ag", "Ag", "Sn", "Sn", "Sn", "Ag", "Sn", "Sn", "Sn", "Ag", "Sn", "Ag", "Sn", "Ag", "Ag", "Ag", "Ag", "Ag", "Ag", "Ag", "Ag", "Ag", "Ag", "Si", "Si", "Si", "Si", "Si", "Si", "Si", "Si", "Si", "Si", "Si", "Si", "Si", "Si", "Si", "Si", "Si", "Si", "Si", "Si", "Si", "Si", "Si", "Si", "Si", "Si", "Si", "Si", "Si", "Si", "Si", "Si", "Si", "Si", "Si", "Si", "Si", "Si", "Si", "Si", "Si", "Si", "Si", "Si", "Si", "Si", "Si", "Si", "Si", "Si", "Si", "Si", "Si", "Si", "Si", "Si", "Si", "Si", "Si", "Si", "Si", "Si", "Si", "Si", "Si", "Si", "Si", "Si", "Si", "Si", "Si", "Si", "Si", "Si", "Si", "Si", "Si", "Si", "Si", "Si", "Si", "Si", "Si", "Si", "Si", "Si", "Si", "Si", "Si", "Si", "Si", "Si", "Si", "Si", "Si", "Si", "Si", "Si", "Si", "Si", "Si", "Si", "Si", "Si", "Si", "Si", "Si", "Si", "Si", "Si", "Si", "Si", "Si", "Si", "Si", "Si", "Si", "Si", "Si", "Si", "Si", "Si", "Si", "Si", "Si", "Si", "Si", "Si", "Si", "Si", "Si", "Si", "Si", "Si", "Si", "Si", "Si", "Si", "Si", "Si", "Si", "Si", "Si", "Si", "Ag", "Ag", "Sn", "Ag", "Ag", "Sn", "Ag", "Ag", "Ag", "Sn", "Ag", "Ag", "Ag", "Sn", "Ag", "Ag", "Ag", "Ag", "Ag", "Ag", "Ag", "Ag", "Ag", "Ag", "Ag", "Ag", "Ag", "Ag", "Sn", "Sn", "Sn", "Sn", "Sn", "Sn", "Sn", "Sn", "Ag", "Ag", "Ag", "Ag", "Ag", "Ag", "Ag", "Ag", "Ag", "Ag", "Ag", "Ag", "Ag", "Ag", "Ag", "Ag", "Ag", "Ag", "Ag", "Ag"], "cartesian_positions_angstrom": [[5.791, 8.971, -16.378], [0.014, 8.906, -16.428], [5.794, 3.957, -16.167], [2.834, 8.985, -16.291], [-2.796, 8.971, -16.309], [8.703, 3.923, -16.193], [0.013, 3.83, -16.128], [2.883, 3.914, -16.15], [5.798, 1.292, -14.541], [0.018, 6.357, -14.444], [8.672, 1.319, -13.961], [0.018, 1.33, -14.148], [2.842, 6.236, -13.912], [5.796, 6.266, -13.996], [2.913, 1.326, -13.97], [-2.804, 6.246, -13.922], [-4.251, 8.772, -13.873], [4.298, 8.761, -13.872], [-1.387, 8.825, -13.679], [7.252, 3.704, -13.641], [4.342, 3.702, -13.621], [1.439, 8.816, -13.657], [1.45, 3.825, -13.493], [-1.406, 3.838, -13.511], [7.742, 2.223, -11.494], [3.822, 2.222, -11.488], [1.95, 5.55, -11.46], [-1.928, 5.548, -11.465], [5.78, 5.568, -11.371], [0.009, 8.85, -11.436], [0.014, 2.247, -11.412], [3.858, 8.867, -11.422], [-3.837, 8.868, -11.42], [5.783, 3.306, -10.667], [1.932, 9.992, -10.655], [-1.912, 9.991, -10.652], [0.01, 6.636, -10.637], [3.846, 6.664, -10.588], [9.615, 3.338, -10.591], [-3.823, 6.664, -10.591], [5.78, 9.992, -10.625], [1.95, 3.338, -10.587], [5.776, 3.326, -8.275], [0.006, 6.657, -8.269], [1.925, 10.002, -8.272], [-1.912, 10.002, -8.271], [3.848, 6.661, -8.232], [7.704, 6.661, -8.234], [5.776, 10.005, -8.257], [-1.914, 3.335, -8.229], [1.926, 3.335, -8.226], [1.922, 7.779, -7.469], [-1.91, 7.778, -7.469], [5.776, 7.78, -7.466], [5.776, 1.113, -7.468], [7.693, 4.438, -7.462], [3.859, 4.438, -7.462], [1.932, 1.109, -7.462], [9.619, 1.109, -7.463], [0.006, 4.448, -7.454], [7.693, 4.442, -5.104], [5.77, 7.773, -5.104], [9.616, 1.11, -5.104], [0.0, 4.442, -5.104], [-1.923, 7.773, -5.104], [1.923, 1.11, -5.104], [3.846, 4.442, -5.104], [1.923, 7.773, -5.104], [5.77, 1.11, -5.104], [-1.923, 5.552, -4.318], [-3.846, 8.883, -4.318], [0.0, 2.221, -4.318], [1.923, 5.552, -4.318], [0.0, 8.883, -4.318], [3.846, 2.221, -4.318], [5.77, 5.552, -4.318], [3.846, 8.883, -4.318], [7.693, 2.221, -4.318], [-1.923, 5.552, -1.963], [-3.846, 8.883, -1.963], [0.0, 2.221, -1.963], [1.923, 5.552, -1.963], [0.0, 8.883, -1.963], [3.846, 2.221, -1.963], [5.77, 5.552, -1.963], [3.846, 8.883, -1.963], [7.693, 2.221, -1.963], [0.0, 6.662, -1.178], [-1.923, 9.993, -1.178], [1.923, 3.331, -1.178], [3.846, 6.662, -1.178], [1.923, 9.993, -1.178], [5.77, 3.331, -1.178], [-3.846, 6.662, -1.178], [0.0, 0.0, -1.178], [-1.923, 3.331, -1.178], [0.0, 6.662, 1.178], [-1.923, 9.993, 1.178], [1.923, 3.331, 1.178], [3.846, 6.662, 1.178], [1.923, 9.993, 1.178], [5.77, 3.331, 1.178], [-3.846, 6.662, 1.178], [5.77, 9.993, 1.178], [-1.923, 3.331, 1.178], [1.923, 7.773, 1.963], [5.77, 1.11, 1.963], [3.846, 4.442, 1.963], [5.77, 7.773, 1.963], [9.616, 1.11, 1.963], [7.693, 4.442, 1.963], [-1.923, 7.773, 1.963], [1.923, 1.11, 1.963], [0.0, 4.442, 1.963], [1.923, 7.773, 4.318], [5.77, 1.11, 4.318], [3.846, 4.442, 4.318], [5.77, 7.773, 4.318], [9.616, 1.11, 4.318], [7.693, 4.442, 4.318], [-1.923, 7.773, 4.318], [1.923, 1.11, 4.318], [0.0, 4.442, 4.318], [3.846, 8.883, 5.104], [7.693, 2.221, 5.104], [5.77, 5.552, 5.104], [-3.846, 8.883, 5.104], [0.0, 2.221, 5.104], [-1.923, 5.552, 5.104], [0.0, 8.883, 5.104], [3.846, 2.221, 5.104], [1.923, 5.552, 5.104], [-1.912, 5.545, 7.442], [5.763, 5.565, 7.457], [1.907, 5.536, 7.455], [-3.85, 8.887, 7.464], [-0.015, 8.891, 7.466], [3.85, 8.878, 7.467], [7.678, 2.218, 7.467], [-0.002, 2.207, 7.474], [3.831, 2.222, 7.474], [-3.824, 6.657, 8.208], [9.611, 3.33, 8.226], [5.752, 3.352, 8.236], [1.924, 9.977, 8.245], [-0.002, 6.668, 8.232], [3.816, 6.649, 8.235], [-1.942, 9.994, 8.285], [-5.768, 9.981, 8.298], [1.908, 3.328, 8.287], [-3.778, 6.645, 10.556], [9.602, 3.334, 10.575], [5.743, 3.401, 10.59], [1.94, 9.978, 10.608], [-0.018, 6.696, 10.596], [3.788, 6.618, 10.6], [-1.966, 10.007, 10.674], [-5.772, 9.988, 10.698], [1.892, 3.331, 10.669], [5.78, 1.153, 11.252], [5.778, 7.68, 11.252], [9.601, 1.135, 11.419], [7.696, 4.441, 11.423], [-0.042, 4.468, 11.42], [-1.906, 7.794, 11.516], [1.895, 7.774, 11.51], [1.893, 1.137, 11.553], [3.802, 4.421, 11.535], [0.283, 6.463, 13.481], [3.11, 6.364, 13.532], [6.048, 6.605, 13.642], [0.316, 1.416, 13.775], [-2.621, 6.535, 13.651], [6.055, 1.452, 13.8], [3.119, 1.408, 13.814], [8.981, 1.473, 13.824], [7.51, 4.021, 13.949], [-1.072, 3.991, 13.988], [4.576, 3.995, 14.009], [1.725, 8.82, 14.07], [-1.17, 8.877, 14.141], [4.565, 9.057, 14.548], [1.752, 3.911, 14.33], [-4.035, 8.967, 14.559], [1.7, 6.263, 16.092], [-1.157, 6.22, 16.098], [4.567, 6.239, 16.132], [7.484, 6.273, 16.155], [4.572, 1.184, 16.239], [7.517, 1.156, 16.25], [1.69, 1.284, 16.379], [10.382, 1.303, 16.456], [6.026, 8.772, 17.15], [0.262, 8.685, 16.76], [0.244, 3.787, 16.888], [6.033, 3.724, 16.615], [3.069, 8.664, 17.191], [-2.568, 8.703, 17.068], [8.859, 3.735, 16.967], [3.174, 3.742, 16.908], [0.281, 1.234, 19.101], [6.061, 1.183, 18.785], [0.28, 6.237, 18.758], [6.052, 6.179, 18.715], [8.96, 1.191, 19.004], [3.142, 1.192, 18.936], [-2.596, 6.212, 18.825], [3.162, 6.182, 18.832], [-4.05, 8.694, 19.701], [1.69, 8.663, 19.759], [1.724, 3.735, 19.562], [7.487, 3.688, 19.538], [4.608, 8.691, 19.743], [-1.141, 8.679, 19.666], [-1.169, 3.748, 19.586], [4.613, 3.679, 19.498], [10.343, 1.178, 21.764], [4.598, 1.126, 21.422], [-1.17, 6.18, 21.452], [4.607, 6.198, 21.354], [1.753, 1.182, 21.723], [7.493, 1.131, 21.461], [1.734, 6.169, 21.463], [7.497, 6.215, 21.351]]}, "structure_relaxed_in_r2scan": {"lattice_angstrom": [[11.539, 0.0, 0.0], [-5.77, 9.993, 0.0], [6.02, -5.272, 38.4]], "species": ["Ag", "Ag", "Ag", "Sn", "Sn", "Sn", "Ag", "Sn", "Sn", "Sn", "Ag", "Sn", "Ag", "Sn", "Ag", "Ag", "Ag", "Ag", "Ag", "Ag", "Ag", "Ag", "Ag", "Ag", "Si", "Si", "Si", "Si", "Si", "Si", "Si", "Si", "Si", "Si", "Si", "Si", "Si", "Si", "Si", "Si", "Si", "Si", "Si", "Si", "Si", "Si", "Si", "Si", "Si", "Si", "Si", "Si", "Si", "Si", "Si", "Si", "Si", "Si", "Si", "Si", "Si", "Si", "Si", "Si", "Si", "Si", "Si", "Si", "Si", "Si", "Si", "Si", "Si", "Si", "Si", "Si", "Si", "Si", "Si", "Si", "Si", "Si", "Si", "Si", "Si", "Si", "Si", "Si", "Si", "Si", "Si", "Si", "Si", "Si", "Si", "Si", "Si", "Si", "Si", "Si", "Si", "Si", "Si", "Si", "Si", "Si", "Si", "Si", "Si", "Si", "Si", "Si", "Si", "Si", "Si", "Si", "Si", "Si", "Si", "Si", "Si", "Si", "Si", "Si", "Si", "Si", "Si", "Si", "Si", "Si", "Si", "Si", "Si", "Si", "Si", "Si", "Si", "Si", "Si", "Si", "Si", "Si", "Si", "Si", "Si", "Si", "Si", "Si", "Si", "Si", "Si", "Si", "Si", "Si", "Si", "Si", "Si", "Si", "Si", "Si", "Si", "Si", "Si", "Si", "Si", "Si", "Si", "Si", "Ag", "Ag", "Sn", "Ag", "Ag", "Sn", "Ag", "Ag", "Ag", "Sn", "Ag", "Ag", "Ag", "Sn", "Ag", "Ag", "Ag", "Ag", "Ag", "Ag", "Ag", "Ag", "Ag", "Ag", "Ag", "Ag", "Ag", "Ag", "Sn", "Sn", "Sn", "Sn", "Sn", "Sn", "Sn", "Sn", "Ag", "Ag", "Ag", "Ag", "Ag", "Ag", "Ag", "Ag", "Ag", "Ag", "Ag", "Ag", "Ag", "Ag", "Ag", "Ag", "Ag", "Ag", "Ag", "Ag"], "cartesian_positions_angstrom": [[5.789, 8.962, -16.339], [0.014, 8.926, -16.45], [5.798, 3.971, -16.093], [2.832, 8.992, -16.272], [-2.813, 8.986, -16.277], [8.703, 3.935, -16.164], [0.021, 3.839, -16.11], [2.881, 3.94, -16.162], [5.816, 1.27, -14.515], [0.018, 6.341, -14.466], [8.682, 1.295, -13.941], [0.016, 1.334, -14.188], [2.838, 6.201, -13.94], [5.806, 6.226, -13.973], [2.929, 1.304, -13.968], [-2.808, 6.226, -13.944], [-4.254, 8.764, -13.847], [4.3, 8.726, -13.853], [-1.38, 8.784, -13.67], [7.259, 3.678, -13.604], [4.337, 3.682, -13.593], [1.442, 8.8, -13.636], [1.452, 3.794, -13.463], [-1.406, 3.818, -13.465], [7.74, 2.231, -11.46], [3.802, 2.221, -11.463], [1.965, 5.555, -11.452], [-1.939, 5.551, -11.451], [5.775, 5.58, -11.344], [0.009, 8.853, -11.406], [0.005, 2.24, -11.395], [3.848, 8.871, -11.419], [-3.835, 8.868, -11.411], [5.77, 3.309, -10.665], [1.93, 10.0, -10.648], [-1.917, 9.993, -10.646], [0.011, 6.632, -10.653], [3.845, 6.674, -10.58], [9.613, 3.347, -10.576], [-3.83, 6.668, -10.586], [5.776, 9.99, -10.625], [1.936, 3.348, -10.577], [5.768, 3.328, -8.274], [0.004, 6.659, -8.277], [1.921, 10.009, -8.267], [-1.914, 10.005, -8.265], [3.842, 6.668, -8.229], [7.704, 6.666, -8.233], [5.773, 10.005, -8.257], [-1.916, 3.335, -8.217], [1.919, 3.334, -8.217], [1.916, 7.783, -7.471], [-1.911, 7.781, -7.47], [5.773, 7.781, -7.466], [5.771, 1.117, -7.467], [7.688, 4.443, -7.465], [3.852, 4.444, -7.464], [1.927, 1.108, -7.463], [9.617, 1.109, -7.463], [0.002, 4.455, -7.452], [7.693, 4.442, -5.104], [5.77, 7.773, -5.104], [9.616, 1.11, -5.104], [0.0, 4.442, -5.104], [-1.923, 7.773, -5.104], [1.923, 1.11, -5.104], [3.846, 4.442, -5.104], [1.923, 7.773, -5.104], [5.77, 1.11, -5.104], [-1.923, 5.552, -4.318], [-3.846, 8.883, -4.318], [0.0, 2.221, -4.318], [1.923, 5.552, -4.318], [0.0, 8.883, -4.318], [3.846, 2.221, -4.318], [5.77, 5.552, -4.318], [3.846, 8.883, -4.318], [7.693, 2.221, -4.318], [-1.923, 5.552, -1.963], [-3.846, 8.883, -1.963], [0.0, 2.221, -1.963], [1.923, 5.552, -1.963], [0.0, 8.883, -1.963], [3.846, 2.221, -1.963], [5.77, 5.552, -1.963], [3.846, 8.883, -1.963], [7.693, 2.221, -1.963], [0.0, 6.662, -1.178], [-1.923, 9.993, -1.178], [1.923, 3.331, -1.178], [3.846, 6.662, -1.178], [1.923, 9.993, -1.178], [5.77, 3.331, -1.178], [-3.846, 6.662, -1.178], [0.0, 0.0, -1.178], [-1.923, 3.331, -1.178], [0.0, 6.662, 1.178], [-1.923, 9.993, 1.178], [1.923, 3.331, 1.178], [3.846, 6.662, 1.178], [1.923, 9.993, 1.178], [5.77, 3.331, 1.178], [-3.846, 6.662, 1.178], [5.77, 9.993, 1.178], [-1.923, 3.331, 1.178], [1.923, 7.773, 1.963], [5.77, 1.11, 1.963], [3.846, 4.442, 1.963], [5.77, 7.773, 1.963], [9.616, 1.11, 1.963], [7.693, 4.442, 1.963], [-1.923, 7.773, 1.963], [1.923, 1.11, 1.963], [0.0, 4.442, 1.963], [1.923, 7.773, 4.318], [5.77, 1.11, 4.318], [3.846, 4.442, 4.318], [5.77, 7.773, 4.318], [9.616, 1.11, 4.318], [7.693, 4.442, 4.318], [-1.923, 7.773, 4.318], [1.923, 1.11, 4.318], [0.0, 4.442, 4.318], [3.846, 8.883, 5.104], [7.693, 2.221, 5.104], [5.77, 5.552, 5.104], [-3.846, 8.883, 5.104], [0.0, 2.221, 5.104], [-1.923, 5.552, 5.104], [0.0, 8.883, 5.104], [3.846, 2.221, 5.104], [1.923, 5.552, 5.104], [-1.912, 5.536, 7.445], [5.762, 5.559, 7.458], [1.906, 5.53, 7.455], [-3.849, 8.882, 7.467], [-0.016, 8.89, 7.468], [3.849, 8.871, 7.47], [7.674, 2.209, 7.469], [-0.005, 2.195, 7.477], [3.824, 2.216, 7.473], [-3.823, 6.65, 8.203], [9.605, 3.318, 8.227], [5.746, 3.345, 8.229], [1.924, 9.97, 8.248], [-0.002, 6.665, 8.23], [3.813, 6.643, 8.238], [-1.943, 9.991, 8.289], [-5.771, 9.968, 8.304], [1.9, 3.324, 8.282], [-3.771, 6.635, 10.549], [9.592, 3.318, 10.582], [5.731, 3.379, 10.579], [1.941, 9.974, 10.611], [-0.018, 6.691, 10.598], [3.792, 6.599, 10.607], [-1.967, 10.005, 10.673], [-5.769, 9.967, 10.707], [1.889, 3.321, 10.659], [5.779, 1.142, 11.25], [5.786, 7.658, 11.257], [9.605, 1.117, 11.422], [7.678, 4.43, 11.402], [-0.046, 4.459, 11.388], [-1.903, 7.793, 11.496], [1.899, 7.768, 11.492], [1.891, 1.135, 11.536], [3.797, 4.399, 11.52], [0.281, 6.515, 13.491], [3.101, 6.389, 13.517], [6.11, 6.625, 13.668], [0.362, 1.431, 13.777], [-2.572, 6.614, 13.664], [6.092, 1.518, 13.794], [3.136, 1.422, 13.783], [9.013, 1.496, 13.828], [7.554, 4.079, 13.936], [-1.05, 4.008, 13.987], [4.574, 4.039, 14.002], [1.748, 8.858, 14.097], [-1.147, 8.934, 14.204], [4.593, 9.071, 14.504], [1.762, 3.941, 14.367], [-4.024, 8.971, 14.594], [1.708, 6.295, 16.092], [-1.136, 6.251, 16.099], [4.575, 6.242, 16.106], [7.5, 6.253, 16.16], [4.576, 1.204, 16.199], [7.528, 1.154, 16.229], [1.699, 1.256, 16.386], [10.4, 1.256, 16.457], [6.03, 8.716, 17.143], [0.273, 8.711, 16.817], [0.25, 3.774, 16.851], [6.035, 3.728, 16.637], [3.1, 8.665, 17.135], [-2.575, 8.714, 17.083], [8.879, 3.712, 16.914], [3.171, 3.756, 16.925], [0.278, 1.252, 19.039], [6.056, 1.203, 18.777], [0.276, 6.223, 18.751], [6.04, 6.198, 18.754], [8.94, 1.178, 19.006], [3.171, 1.189, 18.938], [-2.612, 6.205, 18.808], [3.166, 6.209, 18.834], [-4.052, 8.717, 19.71], [1.686, 8.659, 19.712], [1.71, 3.741, 19.541], [7.494, 3.713, 19.495], [4.612, 8.707, 19.748], [-1.142, 8.663, 19.662], [-1.168, 3.76, 19.571], [4.585, 3.708, 19.49], [10.348, 1.19, 21.701], [4.595, 1.136, 21.416], [-1.177, 6.189, 21.416], [4.584, 6.22, 21.385], [1.741, 1.18, 21.634], [7.484, 1.13, 21.443], [1.72, 6.169, 21.425], [7.487, 6.237, 21.348]]}}, {"contact_face": "(101)", "contact_strains_percent": [-4.2, -5.9], "area_angstrom2": 76.9, "formula": "Ag38Si96Sn18", "electron_barrier_eV": 0.66, "hole_barrier_eV": 0.46, "interface_energy_J_per_m2": 0.56, "k_mesh": [4, 2, 1], "largest_force_eV_per_angstrom": 0.051, "relaxation_settled": true, "thickest_mixed_layer_angstrom": 0.0, "contact_atoms": 56, "contact_atoms_over_3.6_angstrom_from_the_semiconductors": 40, "structure_from_the_learned_potential": {"lattice_angstrom": [[0.0, 6.662, 0.0], [-11.539, 0.0, 0.0], [-0.912, -1.073, 39.782]], "species": ["Ag", "Ag", "Ag", "Ag", "Ag", "Ag", "Ag", "Ag", "Ag", "Sn", "Sn", "Ag", "Sn", "Sn", "Sn", "Ag", "Si", "Si", "Si", "Si", "Si", "Si", "Si", "Si", "Si", "Si", "Si", "Si", "Si", "Si", "Si", "Si", "Si", "Si", "Si", "Si", "Si", "Si", "Si", "Si", "Si", "Si", "Si", "Si", "Si", "Si", "Si", "Si", "Si", "Si", "Si", "Si", "Si", "Si", "Si", "Si", "Si", "Si", "Si", "Si", "Si", "Si", "Si", "Si", "Si", "Si", "Si", "Si", "Si", "Si", "Si", "Si", "Si", "Si", "Si", "Si", "Si", "Si", "Si", "Si", "Si", "Si", "Si", "Si", "Si", "Si", "Si", "Si", "Si", "Si", "Si", "Si", "Si", "Si", "Si", "Si", "Si", "Si", "Si", "Si", "Si", "Si", "Si", "Si", "Si", "Si", "Si", "Si", "Si", "Si", "Si", "Si", "Ag", "Sn", "Sn", "Sn", "Sn", "Sn", "Ag", "Ag", "Ag", "Ag", "Ag", "Ag", "Ag", "Ag", "Ag", "Ag", "Sn", "Sn", "Ag", "Ag", "Ag", "Ag", "Sn", "Sn", "Ag", "Ag", "Ag", "Ag", "Ag", "Ag", "Ag", "Ag", "Sn", "Sn", "Ag", "Ag", "Ag", "Ag", "Sn", "Sn"], "cartesian_positions_angstrom": [[-3.812, 3.846, -15.92], [-6.744, 3.979, -15.969], [-9.595, 3.961, -15.978], [-0.93, 3.915, -15.885], [-3.811, 0.485, -15.934], [-9.583, 0.42, -15.835], [-0.895, 0.452, -15.852], [-6.75, 0.386, -15.86], [-10.934, 5.429, -13.878], [-5.314, 5.471, -13.929], [-2.272, 5.535, -13.939], [-8.192, 5.423, -13.852], [-11.103, 2.225, -13.987], [-8.103, 2.252, -14.016], [-5.096, 2.141, -13.95], [-2.358, 2.129, -13.981], [-9.61, 5.509, -11.582], [-3.814, 2.194, -11.481], [-5.741, 5.549, -11.333], [-1.93, 5.562, -11.342], [-11.484, 2.222, -11.375], [-7.721, 2.23, -11.383], [-7.728, 6.644, -10.664], [-11.487, 6.644, -10.652], [-1.902, 3.319, -10.639], [-5.745, 3.303, -10.625], [-3.836, 6.686, -10.557], [-9.601, 3.372, -10.572], [-7.696, 6.664, -8.278], [-11.525, 6.66, -8.27], [-1.917, 3.331, -8.26], [-5.767, 3.327, -8.256], [-3.839, 6.676, -8.212], [-9.607, 3.343, -8.226], [-9.611, 1.112, -7.467], [-1.903, 1.116, -7.461], [-5.777, 1.111, -7.461], [-3.843, 4.44, -7.466], [0.004, 4.447, -7.462], [-7.683, 4.452, -7.462], [-5.77, 1.11, -5.104], [-7.693, 4.442, -5.104], [-1.923, 1.11, -5.104], [-3.846, 4.442, -5.104], [-9.616, 1.11, -5.104], [0.0, 4.442, -5.104], [-3.846, 2.221, -4.318], [-5.77, 5.552, -4.318], [0.0, 2.221, -4.318], [-1.923, 5.552, -4.318], [-7.693, 2.221, -4.318], [-9.616, 5.552, -4.318], [-3.846, 2.221, -1.963], [-5.77, 5.552, -1.963], [0.0, 2.221, -1.963], [-1.923, 5.552, -1.963], [-7.693, 2.221, -1.963], [-9.616, 5.552, -1.963], [-1.923, 3.331, -1.178], [-3.846, 6.662, -1.178], [-9.616, 3.331, -1.178], [0.0, 6.662, -1.178], [-5.77, 3.331, -1.178], [-7.693, 6.662, -1.178], [-1.923, 3.331, 1.178], [-3.846, 6.662, 1.178], [-9.616, 3.331, 1.178], [0.0, 6.662, 1.178], [-5.77, 3.331, 1.178], [-7.693, 6.662, 1.178], [0.0, 4.442, 1.963], [-1.923, 1.11, 1.963], [-7.693, 4.442, 1.963], [-9.616, 1.11, 1.963], [-3.846, 4.442, 1.963], [-5.77, 1.11, 1.963], [0.0, 4.442, 4.318], [-1.923, 1.11, 4.318], [-7.693, 4.442, 4.318], [-9.616, 1.11, 4.318], [-3.846, 4.442, 4.318], [-5.77, 1.11, 4.318], [-9.616, 5.552, 5.104], [0.0, 2.221, 5.104], [-5.77, 5.552, 5.104], [-7.693, 2.221, 5.104], [-1.923, 5.552, 5.104], [-3.846, 2.221, 5.104], [-9.626, 5.544, 7.461], [-1.931, 5.553, 7.465], [-5.771, 5.544, 7.461], [-11.533, 2.216, 7.461], [-3.869, 2.22, 7.462], [-7.699, 2.218, 7.467], [-11.545, 6.663, 8.257], [-1.931, 3.316, 8.21], [-7.697, 6.648, 8.225], [-3.854, 0.002, 8.258], [-9.615, 3.331, 8.27], [-5.787, 3.332, 8.276], [-0.027, 6.688, 10.623], [-1.942, 3.304, 10.553], [-7.704, 6.615, 10.569], [-3.869, 6.665, 10.634], [-9.586, 3.348, 10.65], [-5.826, 3.342, 10.66], [-9.585, 1.1, 11.362], [-5.822, 1.1, 11.38], [-0.034, 4.438, 11.316], [-3.844, 4.426, 11.354], [-1.962, 1.131, 11.477], [-7.711, 4.477, 11.581], [-3.356, 1.213, 13.898], [-0.604, 1.209, 13.948], [-9.154, 1.072, 13.984], [-6.162, 1.104, 14.001], [-0.373, 4.497, 13.913], [-3.409, 4.451, 13.946], [-9.04, 4.571, 13.875], [-6.297, 4.547, 13.846], [-10.482, 2.928, 15.858], [-4.8, 2.864, 15.84], [-7.65, 2.901, 15.832], [-1.904, 2.822, 15.939], [-4.758, 6.091, 15.854], [-7.633, 6.025, 15.967], [-10.5, 6.014, 15.943], [-1.884, 6.155, 15.888], [-6.175, 4.432, 17.95], [-0.434, 4.445, 17.989], [-9.071, 4.417, 17.966], [-3.3, 4.476, 17.918], [-6.205, 1.172, 17.816], [-0.391, 1.165, 17.804], [-9.073, 1.185, 17.842], [-3.33, 1.13, 17.85], [-4.747, 6.194, 19.872], [-10.521, 6.203, 19.846], [-7.625, 6.194, 19.835], [-1.861, 6.211, 19.87], [-7.63, 2.723, 19.918], [-1.862, 2.696, 19.9], [-4.742, 2.712, 19.902], [-10.522, 2.717, 19.932], [-6.201, 1.091, 21.94], [-0.405, 1.086, 21.95], [-9.07, 1.059, 21.955], [-3.274, 1.1, 21.956], [-6.173, 4.469, 21.814], [-0.441, 4.485, 21.841], [-9.085, 4.509, 21.778], [-3.3, 4.448, 21.813]]}, "structure_relaxed_in_r2scan": {"lattice_angstrom": [[0.0, 6.662, 0.0], [-11.539, 0.0, 0.0], [-0.958, -1.078, 39.69]], "species": ["Ag", "Ag", "Ag", "Ag", "Ag", "Ag", "Ag", "Ag", "Ag", "Sn", "Sn", "Ag", "Sn", "Sn", "Sn", "Ag", "Si", "Si", "Si", "Si", "Si", "Si", "Si", "Si", "Si", "Si", "Si", "Si", "Si", "Si", "Si", "Si", "Si", "Si", "Si", "Si", "Si", "Si", "Si", "Si", "Si", "Si", "Si", "Si", "Si", "Si", "Si", "Si", "Si", "Si", "Si", "Si", "Si", "Si", "Si", "Si", "Si", "Si", "Si", "Si", "Si", "Si", "Si", "Si", "Si", "Si", "Si", "Si", "Si", "Si", "Si", "Si", "Si", "Si", "Si", "Si", "Si", "Si", "Si", "Si", "Si", "Si", "Si", "Si", "Si", "Si", "Si", "Si", "Si", "Si", "Si", "Si", "Si", "Si", "Si", "Si", "Si", "Si", "Si", "Si", "Si", "Si", "Si", "Si", "Si", "Si", "Si", "Si", "Si", "Si", "Si", "Si", "Ag", "Sn", "Sn", "Sn", "Sn", "Sn", "Ag", "Ag", "Ag", "Ag", "Ag", "Ag", "Ag", "Ag", "Ag", "Ag", "Sn", "Sn", "Ag", "Ag", "Ag", "Ag", "Sn", "Sn", "Ag", "Ag", "Ag", "Ag", "Ag", "Ag", "Ag", "Ag", "Sn", "Sn", "Ag", "Ag", "Ag", "Ag", "Sn", "Sn"], "cartesian_positions_angstrom": [[-3.797, 3.825, -15.933], [-6.735, 3.979, -15.899], [-9.571, 3.992, -15.972], [-0.882, 3.954, -15.834], [-3.806, 0.498, -15.949], [-9.56, 0.384, -15.838], [-0.846, 0.403, -15.846], [-6.741, 0.382, -15.802], [-10.928, 5.428, -13.848], [-5.286, 5.46, -13.925], [-2.298, 5.546, -13.94], [-8.196, 5.409, -13.811], [-11.073, 2.207, -13.999], [-8.099, 2.234, -14.019], [-5.042, 2.146, -13.903], [-2.305, 2.117, -14.116], [-9.617, 5.515, -11.562], [-3.866, 2.2, -11.429], [-5.752, 5.555, -11.324], [-1.943, 5.569, -11.342], [-11.499, 2.228, -11.384], [-7.73, 2.235, -11.381], [-7.739, 6.65, -10.66], [-11.496, 6.648, -10.654], [-1.925, 3.318, -10.656], [-5.774, 3.314, -10.592], [-3.849, 6.679, -10.544], [-9.618, 3.372, -10.572], [-7.701, 6.664, -8.276], [-11.534, 6.663, -8.276], [-1.925, 3.327, -8.273], [-5.782, 3.331, -8.233], [-3.847, 6.672, -8.203], [-9.617, 3.344, -8.227], [-9.617, 1.111, -7.468], [-1.91, 1.112, -7.463], [-5.785, 1.108, -7.458], [-3.847, 4.433, -7.465], [-0.008, 4.446, -7.466], [-7.696, 4.452, -7.456], [-5.77, 1.11, -5.104], [-7.693, 4.442, -5.104], [-1.923, 1.11, -5.104], [-3.846, 4.442, -5.104], [-9.616, 1.11, -5.104], [0.0, 4.442, -5.104], [-3.846, 2.221, -4.318], [-5.77, 5.552, -4.318], [0.0, 2.221, -4.318], [-1.923, 5.552, -4.318], [-7.693, 2.221, -4.318], [-9.616, 5.552, -4.318], [-3.846, 2.221, -1.963], [-5.77, 5.552, -1.963], [0.0, 2.221, -1.963], [-1.923, 5.552, -1.963], [-7.693, 2.221, -1.963], [-9.616, 5.552, -1.963], [-1.923, 3.331, -1.178], [-3.846, 6.662, -1.178], [-9.616, 3.331, -1.178], [0.0, 6.662, -1.178], [-5.77, 3.331, -1.178], [-7.693, 6.662, -1.178], [-1.923, 3.331, 1.178], [-3.846, 6.662, 1.178], [-9.616, 3.331, 1.178], [0.0, 6.662, 1.178], [-5.77, 3.331, 1.178], [-7.693, 6.662, 1.178], [0.0, 4.442, 1.963], [-1.923, 1.11, 1.963], [-7.693, 4.442, 1.963], [-9.616, 1.11, 1.963], [-3.846, 4.442, 1.963], [-5.77, 1.11, 1.963], [0.0, 4.442, 4.318], [-1.923, 1.11, 4.318], [-7.693, 4.442, 4.318], [-9.616, 1.11, 4.318], [-3.846, 4.442, 4.318], [-5.77, 1.11, 4.318], [-9.616, 5.552, 5.104], [0.0, 2.221, 5.104], [-5.77, 5.552, 5.104], [-7.693, 2.221, 5.104], [-1.923, 5.552, 5.104], [-3.846, 2.221, 5.104], [-9.613, 5.547, 7.46], [-1.922, 5.558, 7.469], [-5.757, 5.545, 7.465], [-11.521, 2.224, 7.462], [-3.856, 2.216, 7.464], [-7.685, 2.222, 7.47], [-11.531, 6.666, 8.247], [-1.921, 3.318, 8.212], [-7.683, 6.649, 8.222], [-3.843, 0.002, 8.278], [-9.601, 3.333, 8.275], [-5.767, 3.33, 8.282], [-0.003, 6.679, 10.612], [-1.917, 3.303, 10.557], [-7.682, 6.612, 10.565], [-3.842, 6.667, 10.664], [-9.558, 3.339, 10.656], [-5.8, 3.341, 10.666], [-9.566, 1.086, 11.362], [-5.809, 1.096, 11.397], [-0.009, 4.43, 11.31], [-3.814, 4.418, 11.377], [-1.912, 1.128, 11.479], [-7.677, 4.474, 11.565], [-3.361, 1.222, 13.939], [-0.608, 1.208, 13.981], [-9.15, 1.076, 13.981], [-6.179, 1.111, 14.028], [-0.402, 4.489, 13.908], [-3.367, 4.449, 13.978], [-9.031, 4.578, 13.85], [-6.295, 4.581, 13.826], [-10.478, 2.952, 15.827], [-4.806, 2.875, 15.828], [-7.653, 2.935, 15.829], [-1.902, 2.801, 15.994], [-4.779, 6.071, 15.829], [-7.65, 6.011, 15.98], [-10.499, 6.002, 15.891], [-1.897, 6.187, 15.934], [-6.189, 4.427, 17.919], [-0.443, 4.466, 17.979], [-9.094, 4.414, 17.937], [-3.326, 4.486, 17.904], [-6.235, 1.174, 17.794], [-0.38, 1.149, 17.796], [-9.109, 1.203, 17.825], [-3.383, 1.108, 17.849], [-4.776, 6.19, 19.878], [-10.537, 6.199, 19.838], [-7.649, 6.177, 19.781], [-1.881, 6.233, 19.837], [-7.651, 2.754, 19.873], [-1.883, 2.688, 19.829], [-4.769, 2.703, 19.879], [-10.543, 2.73, 19.912], [-6.257, 1.093, 21.859], [-0.44, 1.106, 21.887], [-9.088, 1.064, 21.905], [-3.271, 1.114, 21.926], [-6.186, 4.452, 21.8], [-0.464, 4.481, 21.778], [-9.094, 4.52, 21.727], [-3.311, 4.424, 21.771]]}}, {"contact_face": "(100)", "contact_strains_percent": [-4.1, -4.2], "area_angstrom2": 115.3, "formula": "Ag74Si143Sn23", "electron_barrier_eV": 0.71, "hole_barrier_eV": 0.4, "interface_energy_J_per_m2": 0.69, "k_mesh": [4, 4, 1], "largest_force_eV_per_angstrom": 0.043, "relaxation_settled": true, "thickest_mixed_layer_angstrom": 0.0, "contact_atoms": 97, "contact_atoms_over_3.6_angstrom_from_the_semiconductors": 65, "structure_from_the_learned_potential": {"lattice_angstrom": [[11.539, 0.0, 0.0], [-5.77, 9.993, 0.0], [1.875, -1.243, 40.526]], "species": ["Ag", "Ag", "Ag", "Ag", "Ag", "Ag", "Ag", "Ag", "Ag", "Sn", "Sn", "Ag", "Sn", "Sn", "Ag", "Ag", "Sn", "Sn", "Ag", "Ag", "Ag", "Ag", "Sn", "Ag", "Ag", "Ag", "Ag", "Ag", "Ag", "Ag", "Ag", "Ag", "Si", "Si", "Si", "Si", "Si", "Si", "Si", "Si", "Si", "Si", "Si", "Si", "Si", "Si", "Si", "Si", "Si", "Si", "Si", "Si", "Si", "Si", "Si", "Si", "Si", "Si", "Si", "Si", "Si", "Si", "Si", "Si", "Si", "Si", "Si", "Si", "Si", "Si", "Si", "Si", "Si", "Si", "Si", "Si", "Si", "Si", "Si", "Si", "Si", "Si", "Si", "Si", "Si", "Si", "Si", "Si", "Si", "Si", "Si", "Si", "Si", "Si", "Si", "Si", "Si", "Si", "Si", "Si", "Si", "Si", "Si", "Si", "Si", "Si", "Si", "Si", "Si", "Si", "Si", "Si", "Si", "Si", "Si", "Si", "Si", "Si", "Si", "Si", "Si", "Si", "Si", "Si", "Si", "Si", "Si", "Si", "Si", "Si", "Si", "Si", "Si", "Si", "Si", "Si", "Si", "Si", "Si", "Si", "Si", "Si", "Si", "Si", "Si", "Si", "Si", "Si", "Si", "Si", "Si", "Si", "Si", "Si", "Si", "Si", "Si", "Si", "Si", "Si", "Si", "Si", "Si", "Si", "Si", "Si", "Si", "Si", "Si", "Si", "Si", "Si", "Si", "Si", "Si", "Sn", "Ag", "Ag", "Ag", "Ag", "Ag", "Ag", "Ag", "Ag", "Sn", "Ag", "Ag", "Ag", "Sn", "Ag", "Sn", "Ag", "Sn", "Sn", "Sn", "Sn", "Ag", "Ag", "Ag", "Ag", "Ag", "Ag", "Ag", "Ag", "Ag", "Ag", "Ag", "Ag", "Ag", "Ag", "Ag", "Ag", "Ag", "Ag", "Ag", "Ag", "Ag", "Ag", "Ag", "Ag", "Sn", "Sn", "Sn", "Sn", "Ag", "Ag", "Ag", "Ag", "Ag", "Ag", "Ag", "Ag", "Ag", "Ag", "Ag", "Ag", "Sn", "Sn", "Sn", "Sn"], "cartesian_positions_angstrom": [[9.64, 2.79, -16.452], [5.31, 0.29, -16.421], [2.431, 0.285, -16.427], [8.194, 0.279, -16.431], [11.089, 0.279, -16.429], [-1.899, 7.809, -16.367], [-0.462, 5.267, -16.337], [8.202, 5.267, -16.332], [5.288, 5.28, -16.32], [6.735, 2.804, -16.397], [1.008, 2.803, -16.4], [2.454, 5.279, -16.314], [6.725, 7.787, -16.36], [1.018, 7.789, -16.345], [3.869, 2.829, -16.294], [3.874, 7.775, -16.241], [9.636, 1.083, -14.023], [3.864, 1.146, -13.887], [-3.381, 8.634, -13.899], [-0.43, 8.635, -13.892], [1.022, 6.095, -13.862], [6.708, 6.097, -13.862], [-1.904, 6.098, -13.835], [-0.434, 3.57, -13.846], [8.164, 3.57, -13.84], [0.981, 1.125, -13.788], [2.434, 8.604, -13.748], [6.749, 1.124, -13.793], [5.298, 8.606, -13.737], [3.866, 6.118, -13.695], [5.309, 3.664, -13.662], [2.422, 3.663, -13.651], [5.759, 5.544, -11.505], [1.955, 5.543, -11.502], [0.037, 2.25, -11.505], [7.681, 2.25, -11.504], [3.857, 8.86, -11.473], [-3.846, 8.871, -11.436], [0.018, 8.871, -11.429], [3.858, 2.206, -11.35], [-1.912, 5.6, -11.265], [5.777, 10.008, -10.656], [1.937, 10.008, -10.657], [9.629, 3.328, -10.654], [3.857, 6.653, -10.623], [1.925, 3.345, -10.606], [5.79, 3.345, -10.609], [-1.914, 9.956, -10.589], [7.651, 6.67, -10.586], [0.062, 6.67, -10.585], [5.769, 10.001, -8.273], [1.936, 10.002, -8.274], [9.622, 3.326, -8.27], [3.852, 6.659, -8.253], [-1.918, 9.987, -8.234], [1.932, 3.332, -8.239], [5.773, 3.331, -8.24], [7.682, 6.662, -8.23], [0.024, 6.662, -8.229], [-1.917, 7.763, -7.461], [9.622, 1.113, -7.466], [5.779, 1.105, -7.464], [0.004, 4.437, -7.462], [1.926, 1.106, -7.464], [1.938, 7.782, -7.461], [7.7, 4.437, -7.462], [5.766, 7.781, -7.461], [3.853, 4.443, -7.456], [7.693, 4.442, -5.104], [5.77, 7.773, -5.104], [9.616, 1.11, -5.104], [0.0, 4.442, -5.104], [-1.923, 7.773, -5.104], [1.923, 1.11, -5.104], [3.846, 4.442, -5.104], [1.923, 7.773, -5.104], [5.77, 1.11, -5.104], [-1.923, 5.552, -4.318], [-3.846, 8.883, -4.318], [0.0, 2.221, -4.318], [1.923, 5.552, -4.318], [0.0, 8.883, -4.318], [3.846, 2.221, -4.318], [5.77, 5.552, -4.318], [3.846, 8.883, -4.318], [7.693, 2.221, -4.318], [-1.923, 5.552, -1.963], [-3.846, 8.883, -1.963], [0.0, 2.221, -1.963], [1.923, 5.552, -1.963], [0.0, 8.883, -1.963], [3.846, 2.221, -1.963], [5.77, 5.552, -1.963], [3.846, 8.883, -1.963], [7.693, 2.221, -1.963], [0.0, 6.662, -1.178], [-1.923, 9.993, -1.178], [1.923, 3.331, -1.178], [3.846, 6.662, -1.178], [1.923, 9.993, -1.178], [5.77, 3.331, -1.178], [-3.846, 6.662, -1.178], [0.0, 0.0, -1.178], [-1.923, 3.331, -1.178], [0.0, 6.662, 1.178], [-1.923, 9.993, 1.178], [1.923, 3.331, 1.178], [3.846, 6.662, 1.178], [1.923, 9.993, 1.178], [5.77, 3.331, 1.178], [-3.846, 6.662, 1.178], [5.77, 9.993, 1.178], [-1.923, 3.331, 1.178], [1.923, 7.773, 1.963], [5.77, 1.11, 1.963], [3.846, 4.442, 1.963], [5.77, 7.773, 1.963], [9.616, 1.11, 1.963], [7.693, 4.442, 1.963], [-1.923, 7.773, 1.963], [1.923, 1.11, 1.963], [0.0, 4.442, 1.963], [1.923, 7.773, 4.318], [5.77, 1.11, 4.318], [3.846, 4.442, 4.318], [5.77, 7.773, 4.318], [9.616, 1.11, 4.318], [7.693, 4.442, 4.318], [-1.923, 7.773, 4.318], [1.923, 1.11, 4.318], [0.0, 4.442, 4.318], [3.846, 8.883, 5.104], [7.693, 2.221, 5.104], [5.77, 5.552, 5.104], [-3.846, 8.883, 5.104], [0.0, 2.221, 5.104], [-1.923, 5.552, 5.104], [0.0, 8.883, 5.104], [3.846, 2.221, 5.104], [1.923, 5.552, 5.104], [5.773, 5.56, 7.449], [7.695, 2.225, 7.454], [-1.927, 5.541, 7.456], [-0.008, 8.875, 7.464], [-3.859, 8.878, 7.462], [3.847, 8.877, 7.466], [-0.005, 2.208, 7.466], [1.913, 5.542, 7.47], [3.835, 2.216, 7.467], [5.766, 3.342, 8.212], [7.692, -0.0, 8.224], [-1.938, 9.979, 8.243], [3.844, 6.652, 8.242], [-0.015, 6.653, 8.255], [-1.918, 3.323, 8.262], [-3.841, 6.661, 8.254], [1.906, 3.321, 8.266], [5.762, 9.986, 8.284], [7.689, 0.117, 10.568], [5.761, 3.377, 10.558], [3.922, 6.576, 10.594], [-1.954, 9.96, 10.606], [-0.139, 6.593, 10.612], [-1.917, 3.326, 10.638], [-3.824, 6.654, 10.626], [1.892, 3.321, 10.644], [11.517, 0.003, 10.676], [5.731, 1.161, 11.253], [5.784, 7.737, 11.416], [3.836, 4.394, 11.433], [7.698, 4.431, 11.432], [1.931, 1.094, 11.481], [9.584, 1.128, 11.49], [-0.027, 4.437, 11.519], [-1.949, 7.765, 11.543], [1.898, 7.776, 11.645], [-2.913, 6.553, 13.772], [-1.468, 4.064, 13.745], [4.241, 9.056, 13.8], [-4.403, 9.049, 13.775], [1.378, 4.063, 13.784], [8.626, 1.545, 13.876], [-0.041, 6.514, 13.856], [2.802, 1.531, 13.879], [5.718, 1.505, 13.846], [-1.509, 8.956, 13.887], [7.188, 4.051, 13.874], [4.253, 4.043, 13.883], [5.699, 6.562, 13.928], [2.815, 6.56, 14.071], [-0.055, 1.555, 14.119], [1.353, 8.993, 14.142], [8.679, 4.832, 16.289], [2.826, 4.806, 16.371], [-2.92, 9.806, 16.368], [2.887, 9.823, 16.453], [7.175, 2.353, 16.383], [4.317, 2.351, 16.381], [-1.434, 7.317, 16.425], [7.179, 7.319, 16.407], [-0.022, 4.818, 16.479], [4.331, 7.328, 16.507], [5.751, 9.803, 16.541], [1.381, 7.317, 16.565], [1.412, 2.331, 16.563], [10.076, 2.349, 16.575], [-0.048, 9.811, 16.522], [5.753, 4.806, 16.562], [-4.359, 9.013, 18.984], [1.389, 9.026, 19.038], [1.398, 4.032, 19.021], [7.172, 4.03, 19.023], [5.754, 6.547, 18.983], [-0.038, 6.544, 18.997], [-0.025, 1.553, 19.025], [5.744, 1.573, 18.888], [4.318, 9.015, 19.017], [-1.45, 9.016, 18.996], [-1.456, 4.034, 19.018], [4.32, 4.029, 19.022], [-2.914, 6.532, 19.099], [2.863, 6.534, 19.158], [2.881, 1.542, 19.138], [8.608, 1.555, 19.154], [7.182, 7.344, 21.629], [1.412, 7.355, 21.629], [1.422, 2.366, 21.61], [7.171, 2.369, 21.631], [-2.912, 9.816, 21.572], [2.864, 9.821, 21.584], [2.857, 4.824, 21.632], [8.63, 4.826, 21.621], [4.305, 7.348, 21.649], [-1.472, 7.352, 21.605], [10.067, 2.369, 21.62], [4.312, 2.37, 21.623], [5.751, 9.835, 21.516], [-0.029, 9.853, 21.548], [-0.025, 4.839, 21.602], [5.745, 4.85, 21.601]]}, "structure_relaxed_in_r2scan": {"lattice_angstrom": [[11.539, 0.0, 0.0], [-5.77, 9.993, 0.0], [1.851, -1.293, 40.407]], "species": ["Ag", "Ag", "Ag", "Ag", "Ag", "Ag", "Ag", "Ag", "Ag", "Sn", "Sn", "Ag", "Sn", "Sn", "Ag", "Ag", "Sn", "Sn", "Ag", "Ag", "Ag", "Ag", "Sn", "Ag", "Ag", "Ag", "Ag", "Ag", "Ag", "Ag", "Ag", "Ag", "Si", "Si", "Si", "Si", "Si", "Si", "Si", "Si", "Si", "Si", "Si", "Si", "Si", "Si", "Si", "Si", "Si", "Si", "Si", "Si", "Si", "Si", "Si", "Si", "Si", "Si", "Si", "Si", "Si", "Si", "Si", "Si", "Si", "Si", "Si", "Si", "Si", "Si", "Si", "Si", "Si", "Si", "Si", "Si", "Si", "Si", "Si", "Si", "Si", "Si", "Si", "Si", "Si", "Si", "Si", "Si", "Si", "Si", "Si", "Si", "Si", "Si", "Si", "Si", "Si", "Si", "Si", "Si", "Si", "Si", "Si", "Si", "Si", "Si", "Si", "Si", "Si", "Si", "Si", "Si", "Si", "Si", "Si", "Si", "Si", "Si", "Si", "Si", "Si", "Si", "Si", "Si", "Si", "Si", "Si", "Si", "Si", "Si", "Si", "Si", "Si", "Si", "Si", "Si", "Si", "Si", "Si", "Si", "Si", "Si", "Si", "Si", "Si", "Si", "Si", "Si", "Si", "Si", "Si", "Si", "Si", "Si", "Si", "Si", "Si", "Si", "Si", "Si", "Si", "Si", "Si", "Si", "Si", "Si", "Si", "Si", "Si", "Si", "Si", "Si", "Si", "Si", "Si", "Sn", "Ag", "Ag", "Ag", "Ag", "Ag", "Ag", "Ag", "Ag", "Sn", "Ag", "Ag", "Ag", "Sn", "Ag", "Sn", "Ag", "Sn", "Sn", "Sn", "Sn", "Ag", "Ag", "Ag", "Ag", "Ag", "Ag", "Ag", "Ag", "Ag", "Ag", "Ag", "Ag", "Ag", "Ag", "Ag", "Ag", "Ag", "Ag", "Ag", "Ag", "Ag", "Ag", "Ag", "Ag", "Sn", "Sn", "Sn", "Sn", "Ag", "Ag", "Ag", "Ag", "Ag", "Ag", "Ag", "Ag", "Ag", "Ag", "Ag", "Ag", "Sn", "Sn", "Sn", "Sn"], "cartesian_positions_angstrom": [[9.637, 2.799, -16.39], [5.317, 0.306, -16.374], [2.431, 0.304, -16.405], [8.191, 0.285, -16.354], [11.094, 0.275, -16.343], [-1.901, 7.842, -16.33], [-0.455, 5.258, -16.298], [8.195, 5.283, -16.319], [5.285, 5.298, -16.303], [6.733, 2.826, -16.363], [1.018, 2.804, -16.348], [2.461, 5.298, -16.319], [6.722, 7.792, -16.361], [1.006, 7.796, -16.333], [3.871, 2.859, -16.26], [3.866, 7.784, -16.223], [9.641, 1.122, -13.998], [3.858, 1.149, -13.917], [-3.386, 8.65, -13.893], [-0.41, 8.659, -13.877], [1.042, 6.105, -13.842], [6.696, 6.107, -13.84], [-1.9, 6.135, -13.878], [-0.426, 3.603, -13.82], [8.169, 3.612, -13.826], [0.993, 1.136, -13.757], [2.453, 8.61, -13.759], [6.745, 1.149, -13.763], [5.293, 8.616, -13.744], [3.873, 6.125, -13.715], [5.302, 3.681, -13.67], [2.432, 3.686, -13.66], [5.748, 5.529, -11.491], [1.941, 5.531, -11.485], [0.028, 2.234, -11.486], [7.664, 2.233, -11.488], [3.848, 8.821, -11.463], [-3.87, 8.867, -11.448], [0.022, 8.871, -11.434], [3.85, 2.2, -11.345], [-1.925, 5.584, -11.284], [5.752, 9.994, -10.657], [1.942, 9.994, -10.654], [9.615, 3.313, -10.662], [3.846, 6.626, -10.61], [1.918, 3.339, -10.603], [5.779, 3.338, -10.602], [-1.925, 9.943, -10.601], [7.642, 6.664, -10.6], [0.047, 6.664, -10.593], [5.765, 9.996, -8.276], [1.938, 9.993, -8.274], [9.619, 3.323, -8.276], [3.85, 6.647, -8.246], [-1.922, 9.982, -8.241], [1.933, 3.323, -8.238], [5.77, 3.323, -8.237], [7.681, 6.658, -8.242], [0.019, 6.656, -8.237], [-1.92, 7.759, -7.465], [9.62, 1.11, -7.468], [5.778, 1.098, -7.468], [0.002, 4.433, -7.466], [1.921, 1.101, -7.466], [1.935, 7.775, -7.463], [7.697, 4.436, -7.466], [5.764, 7.777, -7.465], [3.851, 4.436, -7.453], [7.693, 4.442, -5.104], [5.77, 7.773, -5.104], [9.616, 1.11, -5.104], [0.0, 4.442, -5.104], [-1.923, 7.773, -5.104], [1.923, 1.11, -5.104], [3.846, 4.442, -5.104], [1.923, 7.773, -5.104], [5.77, 1.11, -5.104], [-1.923, 5.552, -4.318], [-3.846, 8.883, -4.318], [0.0, 2.221, -4.318], [1.923, 5.552, -4.318], [0.0, 8.883, -4.318], [3.846, 2.221, -4.318], [5.77, 5.552, -4.318], [3.846, 8.883, -4.318], [7.693, 2.221, -4.318], [-1.923, 5.552, -1.963], [-3.846, 8.883, -1.963], [0.0, 2.221, -1.963], [1.923, 5.552, -1.963], [0.0, 8.883, -1.963], [3.846, 2.221, -1.963], [5.77, 5.552, -1.963], [3.846, 8.883, -1.963], [7.693, 2.221, -1.963], [0.0, 6.662, -1.178], [-1.923, 9.993, -1.178], [1.923, 3.331, -1.178], [3.846, 6.662, -1.178], [1.923, 9.993, -1.178], [5.77, 3.331, -1.178], [-3.846, 6.662, -1.178], [0.0, 0.0, -1.178], [-1.923, 3.331, -1.178], [0.0, 6.662, 1.178], [-1.923, 9.993, 1.178], [1.923, 3.331, 1.178], [3.846, 6.662, 1.178], [1.923, 9.993, 1.178], [5.77, 3.331, 1.178], [-3.846, 6.662, 1.178], [5.77, 9.993, 1.178], [-1.923, 3.331, 1.178], [1.923, 7.773, 1.963], [5.77, 1.11, 1.963], [3.846, 4.442, 1.963], [5.77, 7.773, 1.963], [9.616, 1.11, 1.963], [7.693, 4.442, 1.963], [-1.923, 7.773, 1.963], [1.923, 1.11, 1.963], [0.0, 4.442, 1.963], [1.923, 7.773, 4.318], [5.77, 1.11, 4.318], [3.846, 4.442, 4.318], [5.77, 7.773, 4.318], [9.616, 1.11, 4.318], [7.693, 4.442, 4.318], [-1.923, 7.773, 4.318], [1.923, 1.11, 4.318], [0.0, 4.442, 4.318], [3.846, 8.883, 5.104], [7.693, 2.221, 5.104], [5.77, 5.552, 5.104], [-3.846, 8.883, 5.104], [0.0, 2.221, 5.104], [-1.923, 5.552, 5.104], [0.0, 8.883, 5.104], [3.846, 2.221, 5.104], [1.923, 5.552, 5.104], [5.776, 5.562, 7.453], [7.696, 2.228, 7.458], [-1.928, 5.544, 7.459], [-0.008, 8.875, 7.467], [-3.857, 8.878, 7.474], [3.848, 8.877, 7.477], [-0.004, 2.206, 7.47], [1.912, 5.55, 7.472], [3.833, 2.22, 7.471], [5.765, 3.345, 8.219], [7.688, 0.005, 8.233], [-1.933, 9.984, 8.252], [3.847, 6.648, 8.253], [-0.018, 6.656, 8.258], [-1.916, 3.326, 8.261], [-3.841, 6.658, 8.271], [1.904, 3.33, 8.261], [5.764, 9.986, 8.304], [7.693, 0.1, 10.582], [5.765, 3.373, 10.568], [3.931, 6.581, 10.608], [-1.941, 9.961, 10.619], [-0.128, 6.608, 10.613], [-1.904, 3.327, 10.634], [-3.819, 6.657, 10.648], [1.894, 3.338, 10.631], [11.528, 0.005, 10.711], [5.745, 1.16, 11.268], [5.794, 7.728, 11.451], [3.838, 4.395, 11.434], [7.711, 4.423, 11.434], [1.95, 1.123, 11.465], [9.582, 1.14, 11.483], [-0.027, 4.45, 11.491], [-1.941, 7.769, 11.538], [1.909, 7.765, 11.633], [-2.869, 6.547, 13.777], [-1.437, 4.059, 13.742], [4.253, 9.001, 13.816], [-4.403, 8.993, 13.838], [1.366, 4.061, 13.771], [8.638, 1.546, 13.874], [-0.035, 6.511, 13.933], [2.801, 1.522, 13.871], [5.725, 1.513, 13.878], [-1.492, 8.945, 13.878], [7.216, 4.048, 13.88], [4.242, 4.033, 13.882], [5.722, 6.515, 13.988], [2.799, 6.549, 14.061], [-0.055, 1.504, 14.118], [1.362, 8.98, 14.125], [8.689, 4.844, 16.307], [2.827, 4.805, 16.38], [-2.902, 9.806, 16.349], [2.876, 9.834, 16.429], [7.185, 2.354, 16.384], [4.301, 2.351, 16.372], [-1.418, 7.326, 16.444], [7.184, 7.319, 16.423], [-0.021, 4.816, 16.498], [4.333, 7.342, 16.475], [5.75, 9.79, 16.535], [1.386, 7.308, 16.558], [1.394, 2.321, 16.523], [10.078, 2.353, 16.522], [-0.035, 9.798, 16.502], [5.75, 4.785, 16.579], [-4.366, 9.023, 18.956], [1.386, 9.043, 18.999], [1.406, 4.031, 18.988], [7.156, 4.03, 19.011], [5.736, 6.56, 18.961], [-0.04, 6.568, 18.969], [-0.039, 1.574, 18.971], [5.73, 1.587, 18.856], [4.303, 9.027, 18.975], [-1.456, 9.034, 18.975], [-1.467, 4.04, 18.994], [4.314, 4.036, 19.012], [-2.932, 6.538, 19.048], [2.854, 6.552, 19.107], [2.859, 1.541, 19.109], [8.596, 1.564, 19.117], [7.184, 7.37, 21.573], [1.41, 7.38, 21.584], [1.42, 2.388, 21.585], [7.168, 2.385, 21.58], [-2.919, 9.823, 21.534], [2.874, 9.833, 21.542], [2.856, 4.833, 21.566], [8.645, 4.836, 21.552], [4.303, 7.362, 21.592], [-1.466, 7.371, 21.555], [10.07, 2.384, 21.589], [4.316, 2.371, 21.575], [5.746, 9.852, 21.446], [-0.016, 9.864, 21.45], [-0.02, 4.853, 21.497], [5.755, 4.873, 21.543]]}}], "run_times": ["structure search with the learned potential PET-MAD, 4 runs (152 to 240 atoms): 1,035 to 1,451 s each on 16 vCPUs (AMD EPYC).", "r²SCAN relaxation in our DFT code, 3 runs (152 to 224 atoms): 92 to 260 s each on 16 vCPUs (AMD EPYC, Intel Xeon).", "r²SCAN single point in our DFT code (152 atoms): 283 s on 16 vCPUs (AMD EPYC).", "r²SCAN single point in our DFT code, 2 runs (224 to 240 atoms): 257 to 314 s each on 60 vCPUs (AMD EPYC).", "r²SCAN single point in our DFT code (152 atoms): 146 s on 16 vCPUs (AMD EPYC).", "r²SCAN relaxation in our DFT code (240 atoms): 230 s on 60 vCPUs (AMD EPYC)."]}